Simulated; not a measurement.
{"material": "amorphous SiO₂/largely crystalline HfO₂ with an oxide layer of 75% Ho and 25% Ba", "family": "dipole layers between amorphous silica and largely crystalline hafnia", "design": {"dopant": "Ba", "codopant": "Ho", "share": 75}, "added_cations_1e14_per_cm2": {"Ba": 1.81, "Ho": 5.44}, "method": "Learned potentials made this structure. NEP89 quenched the two films, and PET-MAD relaxed them, and then, with every mass set to 25 u, melted the middle of the stack at 5000 K, held it at 3200 K for 4.5 ps, cooled it to 1400 K in 9 ps and then to 100 K, and relaxed it. r²SCAN in our DFT code at 500 eV (PAW, Γ point, dipole correction) then relaxed it for up to 12 steps, towards 0.12 eV/Å. Atoms tagged 0 stayed where the potentials put them, and those tagged 2 moved as one body. The undoped stacks' and crystalline oxides' values were calculated beforehand in our DFT code, with the same PAW files. A threshold shift is the vacuum step of a blank, which is the same stack with a layer of HfO₂, less this stack's. The learned potential is poor for open 4f shells, so it melted Y in place of Ho, and only the DFT relaxation tells the two apart. There Ho is trivalent, with its 4f electrons held in the core, so their levels are left out of the gap.", "check_against_measurements": "This method missed its check: for six elements, differences between mean shifts were 0.32 V off, where 0.25 was allowed and predicting no change gives 0.44. That supports a large change's direction, and not its size. The other quantities are unchecked. No measured shift was compared for Ba. No measured shift was compared for Ho.", "limits": "There is no silicon channel, gate metal or fixed charge, and the layer was put at the interface by hand. The potentials have no explicit long-range electrostatics. PET-MAD's energies favour large dipoles more than r²SCAN's do, so it probably exaggerates differences between layers. The slab's free faces can set its gap. The melt's height is fixed by an assumed volume for each oxide, which the added thickness mostly repeats.", "note": "This is one small glass. Its step scatters from glass to glass by 0.6 to 1.2 V, depending on the layer, so only the mean of many is a prediction. A state's shares are as our DFT code divides it among the atoms, and another division would give other shares.", "caution": "Some of these results are doubtful; see the notes after them.", "zero_of_the_shifts": "The blank only adds HfO₂ to HfO₂, which should shift nothing, yet its vacuum step lies 0.26 ± 0.05 V from that of the stack with no layer, for an unknown cause. So the zero of these shifts is unsure by about that much, and those from the blank were mostly more negative than the measured ones.", "threshold_shift_of_all_cells_V": {"mean": -0.553, "standard_error": 0.078, "cells": 128, "mean_from_the_stack_with_no_layer": -0.289}, "r2SCAN": {"vacuum_step_hafnia_less_silica_eV": -0.955, "slab_gap_eV": 4.348, "highest_filled_state_shares": {"O": 0.95, "Si": 0.03, "Hf": 0.0, "Ba": 0.02, "Ho": 0.01}, "lowest_empty_state_shares": {"O": 0.4, "Si": 0.01, "Hf": 0.59, "Ba": 0.0, "Ho": 0.0}, "threshold_shift_V": -0.383, "largest_force_left_eV_per_angstrom": 0.828, "dopants": {"Ba": {"effective_coordination_number": 4.72, "oxygen_bond_angstrom": 2.669, "share_of_its_oxygens_on_Si": 0.62, "share_of_its_oxygens_on_Hf": 0.38}, "Ho": {"effective_coordination_number": 4.99, "oxygen_bond_angstrom": 2.238, "share_of_its_oxygens_on_Si": 0.43, "share_of_its_oxygens_on_Hf": 0.61}}, "Si_O_Si_bridges": 40, "oxygens_on_one_Si": 16, "O_O_bonds": 0}, "structure_from_the_learned_potentials": {"cell_angstrom": [10.5, 10.5, 30.0], "elements": "O Si O O O O Si O O O Si O O O Si O O Si O Si O Si O O O Si O Si Si O Si Si O O O O Si O O O O O Si O O O O O Si Si Si Si O O O O O O O O Si O O Si Si Si O O Si O Si O Hf O O O Hf Hf Hf O O O Hf Hf O O O Hf Hf O O Hf O O O O Hf O O Hf Hf Hf O O O O O O Hf O Hf O O O O O Hf O Hf Hf O Hf O Hf O O O O O O Hf O Hf O O O O O Hf Hf O O O O Ba O O Ho O O O O O Ho Ho O O O Ba O Ho Ho Ho", "tags": "1010111101100101101110101000101111011100001000010010101001000001011011002222222111221221121211111221122211222111212121212121212122112212121112111111111111111111111", "positions_angstrom": [[2.665, 1.973, 13.49], [9.276, 6.598, 9.16], [1.475, 10.113, 10.789], [2.996, 5.014, 5.443], [9.268, 2.662, 10.641], [10.412, 7.957, 11.536], [9.065, 6.221, 14.694], [1.018, 10.284, 15.238], [1.563, 6.036, 7.174], [8.516, 6.38, 10.55], [0.01, 9.638, 11.347], [9.256, 2.443, 7.727], [2.486, 1.594, 9.167], [5.188, 1.675, 13.713], [8.118, 1.306, 7.616], [9.389, 10.432, 10.426], [4.991, 6.032, 12.717], [5.619, 5.34, 8.714], [3.777, 0.926, 11.408], [2.823, 0.362, 10.203], [0.042, 5.156, 11.3], [3.418, 9.474, 7.697], [8.831, 6.396, 13.083], [8.483, 7.932, 8.641], [8.87, 0.258, 18.675], [4.455, 5.193, 6.146], [5.246, 6.572, 5.783], [1.819, 4.564, 6.51], [4.03, 2.039, 12.572], [4.248, 5.209, 7.803], [0.407, 2.432, 19.965], [0.122, 3.596, 10.609], [10.371, 7.099, 14.982], [7.748, 6.52, 15.577], [0.328, 7.123, 9.106], [4.463, 3.938, 14.91], [10.309, 0.319, 14.313], [1.261, 4.123, 14.224], [0.644, 3.569, 9.014], [4.739, 2.2, 7.86], [10.146, 8.079, 6.732], [4.772, 8.794, 7.121], [9.611, 6.508, 11.713], [6.522, 4.073, 8.194], [7.016, 1.912, 6.582], [3.622, 9.763, 9.299], [6.17, 6.789, 8.241], [7.483, 1.173, 11.78], [5.922, 2.996, 7.104], [5.887, 7.631, 6.868], [8.319, 1.233, 10.439], [8.675, 8.676, 7.216], [10.355, 10.091, 12.874], [8.685, 10.321, 7.264], [1.166, 2.98, 11.699], [0.257, 4.085, 6.407], [2.465, 3.141, 7.031], [6.839, 4.05, 12.437], [2.119, 8.528, 7.55], [7.323, 1.287, 9.031], [10.026, 3.853, 7.86], [3.101, 0.407, 6.964], [5.366, 3.873, 5.844], [5.493, 4.746, 11.901], [0.922, 7.451, 7.613], [5.147, 2.523, 15.186], [4.548, 1.851, 16.521], [9.201, 5.213, 8.261], [1.284, 2.788, 13.334], [5.445, 5.185, 10.297], [3.167, 1.871, 7.712], [7.318, 8.254, 6.378], [9.618, 2.435, 23.028], [8.264, 9.438, 24.488], [3.013, 5.934, 24.498], [8.263, 5.934, 24.49], [9.631, 5.933, 23.021], [6.962, 4.182, 24.127], [9.631, 9.436, 23.019], [9.38, 5.793, 20.874], [6.785, 2.662, 15.48], [6.746, 9.408, 20.493], [1.716, 7.684, 24.128], [6.968, 7.685, 24.119], [1.631, 6.158, 20.105], [8.205, 0.698, 22.538], [5.814, 2.436, 24.556], [0.191, 3.767, 16.168], [7.88, 7.743, 20.342], [2.955, 4.177, 22.547], [0.883, 1.073, 19.179], [1.709, 0.686, 24.135], [0.774, 5.486, 17.146], [4.008, 9.502, 20.928], [9.146, 4.584, 14.965], [3.735, 4.148, 18.803], [5.332, 9.421, 18.173], [0.561, 2.435, 24.557], [5.484, 4.182, 22.743], [5.189, 2.419, 19.203], [2.62, 4.299, 20.453], [4.379, 5.935, 23.025], [0.235, 4.182, 22.745], [5.823, 5.94, 24.548], [3.711, 0.814, 18.849], [9.439, 2.433, 20.677], [2.968, 7.687, 22.544], [5.483, 0.689, 22.743], [4.367, 2.436, 23.034], [1.625, 2.434, 21.053], [2.662, 0.582, 20.519], [4.059, 5.897, 20.864], [5.824, 9.433, 24.549], [6.82, 2.416, 20.594], [5.494, 7.686, 22.731], [6.326, 0.823, 18.677], [6.962, 0.687, 24.127], [6.361, 4.059, 18.784], [4.378, 9.436, 23.027], [10.439, 9.582, 19.146], [3.005, 2.438, 24.516], [2.909, 7.778, 20.465], [8.206, 4.176, 22.539], [7.856, 4.25, 20.349], [0.572, 5.938, 24.552], [1.533, 9.329, 20.445], [3.012, 9.438, 24.499], [4.097, 2.469, 20.881], [0.235, 0.689, 22.744], [2.954, 0.698, 22.549], [5.337, 6.039, 19.026], [6.555, 7.635, 18.716], [1.71, 4.182, 24.134], [8.255, 2.436, 24.507], [3.892, 9.411, 16.758], [0.246, 7.685, 22.735], [2.996, 6.627, 15.344], [8.218, 7.687, 22.534], [7.761, 0.572, 20.371], [10.406, 5.851, 19.003], [9.283, 9.489, 20.921], [0.571, 9.432, 24.551], [8.724, 4.858, 18.566], [6.79, 5.941, 20.579], [2.568, 5.895, 12.899], [4.279, 3.535, 11.974], [1.2, 9.212, 17.714], [7.828, 2.481, 13.403], [5.344, 5.662, 17.036], [6.591, 9.55, 16.718], [9.526, 7.715, 18.971], [1.851, 2.802, 16.586], [0.768, 3.87, 19.31], [7.837, 0.853, 16.788], [3.31, 4.751, 16.507], [10.483, 1.962, 13.904], [9.183, 2.749, 16.893], [8.804, 0.406, 14.871], [5.529, 7.666, 15.096], [4.001, 7.63, 18.831], [7.43, 4.594, 16.703], [2.567, 0.69, 16.879], [1.491, 8.015, 15.984]]}, "structure_after_r2SCAN": {"cell_angstrom": [10.5, 10.5, 30.0], "elements": "O Si O O O O Si O O O Si O O O Si O O Si O Si O Si O O O Si O Si Si O Si Si O O O O Si O O O O O Si O O O O O Si Si Si Si O O O O O O O O Si O O Si Si Si O O Si O Si O Hf O O O Hf Hf Hf O O O Hf Hf O O O Hf Hf O O Hf O O O O Hf O O Hf Hf Hf O O O O O O Hf O Hf O O O O O Hf O Hf Hf O Hf O Hf O O O O O O Hf O Hf O O O O O Hf Hf O O O O Ba O O Ho O O O O O Ho Ho O O O Ba O Ho Ho Ho", "tags": "1010111101100101101110101000101111011100001000010010101001000001011011002222222111221221121211111221122211222111212121212121212122112212121112111111111111111111111", "positions_angstrom": [[2.563, 1.904, 13.405], [9.276, 6.598, 9.16], [1.407, 10.038, 10.654], [2.996, 5.014, 5.443], [9.182, 2.74, 10.621], [10.253, 8.005, 11.504], [9.104, 6.262, 14.528], [0.738, 10.297, 15.41], [1.563, 6.036, 7.174], [8.407, 6.375, 10.485], [-0.036, 9.666, 11.339], [9.256, 2.443, 7.727], [2.486, 1.594, 9.167], [5.031, 1.53, 13.64], [8.118, 1.306, 7.616], [9.335, 10.502, 10.49], [4.713, 5.955, 12.623], [5.619, 5.34, 8.714], [3.695, 0.786, 11.406], [2.762, 0.329, 10.166], [-0.101, 5.196, 11.306], [3.418, 9.474, 7.697], [8.56, 6.57, 13.011], [8.483, 7.932, 8.641], [8.672, 0.13, 18.173], [4.455, 5.193, 6.146], [5.246, 6.572, 5.783], [1.819, 4.564, 6.51], [3.941, 1.957, 12.498], [4.248, 5.209, 7.803], [0.152, 2.324, 19.365], [0.047, 3.642, 10.59], [10.481, 7.077, 14.6], [7.898, 6.529, 15.557], [0.328, 7.123, 9.106], [4.384, 3.889, 14.562], [10.224, 0.356, 14.276], [1.305, 4.225, 14.043], [0.644, 3.569, 9.014], [4.739, 2.2, 7.86], [10.146, 8.079, 6.732], [4.772, 8.794, 7.121], [9.428, 6.572, 11.695], [6.522, 4.073, 8.194], [7.016, 1.912, 6.582], [3.622, 9.763, 9.299], [6.17, 6.789, 8.241], [7.426, 1.294, 11.799], [5.922, 2.996, 7.104], [5.887, 7.631, 6.868], [8.255, 1.292, 10.46], [8.675, 8.676, 7.216], [10.586, 10.148, 12.871], [8.685, 10.321, 7.264], [1.088, 2.983, 11.636], [0.257, 4.085, 6.407], [2.465, 3.141, 7.031], [6.691, 4.12, 12.443], [2.119, 8.528, 7.55], [7.323, 1.287, 9.031], [10.026, 3.853, 7.86], [3.101, 0.407, 6.964], [5.366, 3.873, 5.844], [5.312, 4.691, 11.855], [0.922, 7.451, 7.613], [5.079, 2.527, 14.964], [4.462, 1.993, 16.357], [9.201, 5.213, 8.261], [1.266, 2.843, 13.255], [5.38, 5.174, 10.269], [3.167, 1.871, 7.712], [7.318, 8.254, 6.378], [9.302, 2.377, 22.517], [7.947, 9.381, 23.978], [2.696, 5.877, 23.988], [7.947, 5.876, 23.979], [9.315, 5.876, 22.51], [6.645, 4.124, 23.616], [9.314, 9.378, 22.509], [9.082, 5.745, 20.396], [6.701, 2.665, 15.206], [6.437, 9.453, 20.04], [1.4, 7.626, 23.617], [6.652, 7.627, 23.609], [1.256, 5.987, 19.858], [7.888, 0.641, 22.027], [5.497, 2.379, 24.045], [0.01, 3.722, 15.897], [7.454, 7.73, 19.905], [2.638, 4.119, 22.036], [0.705, 0.943, 18.569], [1.392, 0.629, 23.624], [0.52, 5.468, 16.74], [3.67, 9.388, 20.38], [9.132, 4.583, 14.538], [3.484, 4.175, 18.311], [4.973, 9.395, 17.781], [0.244, 2.377, 24.047], [5.167, 4.124, 22.232], [4.965, 2.407, 18.703], [2.315, 4.22, 19.952], [4.062, 5.877, 22.515], [-0.081, 4.124, 22.234], [5.507, 5.882, 24.037], [3.551, 0.701, 18.387], [9.185, 2.263, 20.089], [2.651, 7.629, 22.033], [5.166, 0.631, 22.233], [4.05, 2.378, 22.524], [1.316, 2.334, 20.51], [2.418, 0.539, 20.036], [3.724, 5.863, 20.352], [5.508, 9.375, 24.039], [6.57, 2.41, 20.139], [5.177, 7.628, 22.221], [6.139, 0.817, 18.229], [6.645, 0.63, 23.616], [6.138, 4.041, 18.322], [4.062, 9.379, 22.517], [10.12, 9.396, 18.822], [2.688, 2.38, 24.005], [2.422, 7.731, 19.839], [7.889, 4.118, 22.028], [7.616, 4.256, 19.87], [0.255, 5.88, 24.041], [1.171, 9.399, 20.135], [2.696, 9.38, 23.989], [3.799, 2.409, 20.343], [-0.082, 0.631, 22.234], [2.637, 0.641, 22.038], [5.004, 5.993, 18.595], [6.151, 7.653, 18.303], [1.394, 4.124, 23.624], [7.939, 2.379, 23.996], [3.414, 9.393, 16.409], [-0.071, 7.628, 22.224], [2.906, 6.66, 15.054], [7.902, 7.629, 22.023], [7.51, 0.59, 19.87], [10.181, 5.986, 18.537], [8.981, 9.44, 20.435], [0.254, 9.374, 24.04], [8.539, 4.854, 18.121], [6.462, 5.893, 20.1], [2.248, 6.232, 12.632], [4.205, 3.396, 11.807], [1.003, 7.978, 18.018], [7.934, 2.683, 13.325], [5.194, 5.624, 16.587], [6.176, 9.582, 16.292], [8.988, 7.685, 18.554], [1.758, 2.872, 16.246], [0.487, 3.792, 18.768], [7.582, 0.783, 16.415], [3.138, 4.728, 16.038], [10.489, 2.028, 13.939], [8.999, 2.664, 16.524], [8.656, 0.417, 14.555], [5.493, 7.49, 14.725], [3.656, 7.536, 18.294], [7.239, 4.604, 16.413], [2.469, 0.869, 16.509], [1.547, 8.028, 15.917]]}, "notes_on_the_results": {"known_limit": "Where our DFT code holds a lanthanide's 4f shell in the core, it uses pslibrary's PAW files with an added f projector. That projector was set by agreement with VASP, so a repeat in VASP isn't wholly independent. "}, "run_times": ["melt and quench of 2 cells with the learned potential PET-MAD, 64 runs (163 atoms): 2,783 to 5,676 s each on 4 vCPUs (AMD EPYC, Intel Xeon).", "r²SCAN relaxation in our DFT code, 128 runs (163 atoms): 131 to 1,271 s each on 16 vCPUs (AMD EPYC, Intel Xeon).", "HSE06 single point in our DFT code, 4 runs (163 atoms): 660 to 1,453 s each on 16 vCPUs (Intel Xeon)."]}